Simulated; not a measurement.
{"formula": "MgNbVO6", "space_group": "P4_2nm", "property": "electronic permittivity and Born charges", "method": {"name": "HSE06 perturbation theory, with the ions held, on the structure from r²SCAN", "program": "dft", "known_error": "In our tests of HSE06 on 19 crystals without moments, the electronic permittivity was typically 2% from the measured one, and at worst 35% too low."}, "notes": ["The indices and the reflectance, at normal incidence, hold well below the gap and above the vibrations, and the polarisability is by Clausius and Mossotti's relation. A single permittivity is a mean over directions, and the single index and the reflectance follow from the mean electronic permittivity. The principal indices are listed lowest first, and the birefringence is their spread.", "Tensors have x along a and y in the plane of a and b, and a Born tensor is that of the atom at its site's listed position, with a row for each direction of the field. An element's sites are numbered in the structure's order.", "The remaining notes are on the crystal's structure and ground state.", "The gap in r²SCAN is typically 20 to 30% too narrow, by our tests."], "caution": "Some of these results are doubtful; see the notes after them.", "structure": {"cell": {"a": 4.641, "c": 8.901}, "sites": [["Mg", "2a", 0, 0, 0], ["Nb", "2a", 0, 0, 0.3316], ["V", "2a", 0, 0, 0.6673], ["O", "4c", 0.1865, 0.1865, 0.5166], ["O", "4c", 0.198, 0.198, 0.824], ["O", "4c", 0.2104, 0.2104, 0.1809]], "relaxed_in": "r²SCAN", "starting_structure": "a calculated one from the Alexandria database"}, "values": {"electronic_permittivity": 6.2, "refractive_index": 2.49, "principal_refractive_indices": [2.477, 2.477, 2.517], "birefringence": 0.041, "reflectance_below_the_gap": 0.182, "electronic_polarisability_Å3_per_formula_unit": 14.5, "electronic_permittivity_tensor": [[6.13, 0, 0], [0, 6.13, 0], [0, 0, 6.34]], "born_charges_e": [{"site": "Mg", "mean": 2.4, "tensor": [[2.33, -0.36, 0], [-0.36, 2.33, 0], [0, 0, 2.55]]}, {"site": "Nb", "mean": 8.06, "tensor": [[7.84, -1.16, 0], [-1.16, 7.84, 0], [0, 0, 8.51]]}, {"site": "V", "mean": 8.07, "tensor": [[7.94, -0.84, 0], [-0.84, 7.94, 0], [0, 0, 8.32]]}, {"site": "O1", "mean": -2.77, "tensor": [[-1.84, -0.52, 0.37], [-0.52, -1.84, 0.37], [0.38, 0.38, -4.61]]}, {"site": "O2", "mean": -3.33, "tensor": [[-3.61, -2.12, -1.28], [-2.12, -3.61, -1.28], [-0.98, -0.98, -2.76]]}, {"site": "O3", "mean": -3.17, "tensor": [[-3.6, -2.22, 1.38], [-2.22, -3.6, 1.38], [1.07, 1.07, -2.32]]}]}, "ground_state": {"method": "r²SCAN", "program": "dft", "energy_above_hull_meV_per_atom": 101, "magnetic_order": "none"}, "notes_on_the_results": {"notes": ["Where the gap without exact exchange is narrow or closed, as it is here, HSE06's electronic permittivity can be far off.", "The structure's stability wasn't tested in HSE06. In r²SCAN a vibration at Γ is imaginary, at 235i cm⁻¹."]}, "run_times": {"this_property": ["HSE06 single point (18 atoms, 75 k-points): 52 s on 16 vCPUs (Intel Xeon).", "HSE06 DFPT permittivity and Born charges with their ground state (18 atoms, 75 k-points, further k-points of its own for the field's response): 39 s on 32 vCPUs (AMD EPYC).", "Together these used 35 vCPU-minutes."]}}